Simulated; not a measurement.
{"formula": "Sr2CeBiO6", "space_group": "P2_1/c", "property": "plasma frequency and Fermi velocity", "method": {"name": "r²SCAN", "program": "The DFT code and BoltzTraP2 26.3.1", "known_error": "In our tests on 28 metals, its plasma frequencies missed the measured ones by 13% in the median and were mostly too high, most of all in the magnets Fe and FeSn, at 1.7 and 2.6 times the measured."}, "notes": ["BoltzTraP2 interpolated the bands from 185 irreducible k-points. The sums over the Fermi surface are at 300 K, without spin–orbit coupling. The plasma frequency is Drude's, unscreened. All electrons are taken to have one mean free path λ, which isn't calculated. Correlations that make electrons heavier are left out.", "Where Ce's 4f states lie at the Fermi level, their correlation can make the real velocity and plasma frequency far lower.", "The remaining notes are on the crystal's structure and ground state.", "r²SCAN leaves the 4f electron of trivalent Ce at the Fermi level, which can make an insulator a metal. A partly filled 4f shell has several states in r²SCAN, and a calculation can end in one that is up to 0.1 eV per atom above the lowest."], "caution": "The crystal's structure or ground state is in some doubt; see the notes after the results.", "values": {"plasma_frequency_eV": 1.51, "rms_fermi_velocity_1e5_m_per_s": 1.85, "resistivity_times_mean_free_path_1e-16_ohm_m2": 40.9, "lowest_plasma_frequency_eV": 1.41, "highest_plasma_frequency_eV": 1.6, "resistivity_times_mean_free_path_along_best_axis_1e-16_ohm_m2": 36.4, "resistivity_times_mean_free_path_along_worst_axis_1e-16_ohm_m2": 44.9}, "structure": {"cell": {"a": 5.982, "b": 6.157, "c": 10.423, "beta": 124.86}, "sites": [["Sr", "4e", 0.264, 0.0496, 0.7502], ["Ce", "2a", 0, 0, 0], ["Bi", "2d", 0.5, 0, 0.5], ["O", "4e", 0.1452, 0.0418, 0.2505], ["O", "4e", 0.2573, 0.7031, 0.0562], ["O", "4e", 0.3555, 0.2023, 0.0556]], "relaxed_in": "r²SCAN", "starting_structure": "a calculated one from the Materials Project"}, "ground_state": {"method": "r²SCAN", "program": "dft", "energy_above_hull_meV_per_atom": 50, "magnetic_order": "none"}, "notes_on_the_results": {"notes": ["The plasma frequency is 1.60 eV along b, 1.51 at 21° from [101] and 1.41 at 14° from [10−1], with a root mean square of 1.51. On their own k-mesh, these sums have 0.40 states per eV and atom at the Fermi level.", "The resistivity times λ is 36.4 × 10⁻¹⁶ Ω m² along b, 42.4 at 25° from the normal to the bc plane and 44.9 at 6° from [10−1], with a harmonic mean of 40.9.", "The remaining notes are on the crystal's structure and ground state.", "Learned potentials relaxed some other structures of this formula and put them higher, and DFT didn't calculate them, so one may still be lower.", "By the formula's charges, its Bi has a partly filled s shell, so in the real crystal those ions may split into two valences and open a gap. In our tests BaBiO₃, SrBiO₃ and BiO₂ were metals with one Bi site, but had gaps in lower forms with two."]}, "run_times": {"this_property": ["r²SCAN single point with band energies, 3 runs (20 atoms, 150 k-points): from 17 s (bands at 74 k-points) to 53 s (bands at 320 k-points) on 16 vCPUs (Intel Xeon), summing to 1.9 min.", "BoltzTraP2, band interpolation and Boltzmann transport, 2 runs (20 atoms, 2 bands): 2 s (74 irreducible k-points) and 2 s (185 irreducible k-points) on 4 vCPUs (AMD EPYC).", "Together these used 30 vCPU-minutes."]}}